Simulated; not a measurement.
{"formula": "Li2NiPdCd2In2", "space_group": "P-4m2", "property": "optical response and colour of a metal", "method": {"name": "r²SCAN", "program": "dft", "known_error": "In our tests on 21 metals, its reflectance near 633 nm missed the measured one by 4 percentage points in the median, but by 19 to 28 in copper, TiN and AuAl₂, and in an earlier test by 38 in VN."}, "notes": ["The spectrum is that of independent particles, without local fields or spin–orbit coupling. The free electrons' damping isn't calculated, but taken as 0.1 eV. The transitions between bands are smeared by 0.1 eV, and their lifetimes, which would smooth peaks and dips, are left out.", "A reflectance is a flat surface's at normal incidence, and the colour is that of its mirror reflection in daylight. They and ε are means over polarisations. The film is free-standing and has that mean ε, and the sunlight is AM1.5G. The sphere is far smaller than the wavelength, and a value for a range is a mean over photon energy. The dip is the lowest clear local minimum from 390 to 750 nm, and its place is only rough.", "The lowest plasmon is taken as the first energy at which ε₁ rises through zero with an ε₂ under 2, or under 5 if that zero is sharp. The strongest peak of energy loss can lie far higher. Over 8 eV ε₁ often grazes zero, so the plasmon can be many eV wide, and another zero could have counted. Its energy hasn't been tested against measurement."], "structure": {"cell": {"a": 4.517, "c": 6.476}, "sites": [["Li", "1a", 0, 0, 0], ["Li", "1c", 0.5, 0.5, 0.5], ["Ni", "1b", 0.5, 0.5, 0], ["Pd", "1d", 0, 0, 0.5], ["Cd", "2g", 0, 0.5, 0.2396], ["In", "2g", 0, 0.5, 0.7599]], "relaxed_in": "r²SCAN", "starting_structure": "a calculated one from the Open Quantum Materials Database"}, "values": {"unscreened_plasma_energy_of_free_electrons_eV": 7.13, "least_unscreened_plasma_energy_over_polarisations_eV": 6.72, "polarisation_of_plasmon_and_onset": "none, as they are those of the mean ε", "lowest_plasmon_eV": 11.41, "interband_onset_eV": null, "reflectance_percent": {"450 nm": 52, "550 nm": 54, "633 nm": 56, "650 nm": 56}, "permittivity_at_633_nm": {"ε1": -5.1, "ε2": 13}, "dip_in_reflectance": {"wavelength_nm": 480, "reflectance_percent": 48}, "interband_ε2": {"0.5 eV": 44, "0.75 eV": 23, "1 eV": 8.4, "1.25 eV": 5.8, "1.5 eV": 7.1, "2 eV": 12, "3 eV": 13, "5 eV": 5.3}, "plasmonic_quality_−ε1/ε2_at_633_nm": 0.4, "colour_CIELAB": {"L*": 78, "a*": 3, "b*": 1, "C*": 3}, "sunlight_absorbed_by_an_opaque_piece_percent": 30, "daylight_through_a_10_nm_film_percent": 33, "width_of_hyperbolic_range_eV": 0.0, "absorption_of_a_small_sphere_in_water_um2_per_um3": {"400 to 700 nm": 20, "700 to 1350 nm": 5.5}, "mean_interband_ε2_from_800_to_2500_nm": 14}, "ground_state": {"method": "r²SCAN", "program": "dft", "energy_above_hull_meV_per_atom": 14, "magnetic_order": "none"}, "notes_on_the_results": {"notes": ["The free electrons' plasma energy is 7.13 eV (7.3 across c and 6.7 along c). With the transitions between bands, the lowest plasmon lies at 11.41 eV, where the mean ε₁ rises through zero and ε₂, with the free electrons' part, is 0.81.", "Up to 8 eV, the mean ε₂ of the transitions between bands has a local peak of 15 at 2.8 eV. It is already over 1 at 0.3 eV, the lowest energy that is looked at, so no onset is given. A clear window, in which it stays under 1 just above the plasmon, is looked for only where the plasmon lies under 5 eV.", "At 633 nm, depending on the polarisation, it reflects 54% across c and 60% along c, a contrast of 6 points.", "The absorption of a small sphere of it in water has no strong, clear peak between 0.5 and 5 eV, but rises to 94 μm² per μm³ by 5 eV. The sphere's plasmon needs ε₁ near −3.5 and a small ε₂."]}, "run_times": {"this_property": ["r²SCAN single point with independent-particle optics (8 atoms, 490 k-points, 245-point k-mesh for the optics, 106 bands, k·p interpolation between the k-points): 78 s on 4 vCPUs (Intel Xeon)."]}}